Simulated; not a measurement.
{"formula": "Ba6In5N", "space_group": "R-3c", "property": "phonon-limited electrical resistivity", "method": {"name": "An attempt at harmonic phonons and their coupling to the electrons by linear response in r²SCAN, without spin–orbit coupling, and then at the Boltzmann equation, whose result our own script scales to the converged plasma energy", "program": "dft", "known_error": "In our tests it gave 0.35 to 1.6 times the measured resistivities of 37 compounds, and typically 0.85 times."}, "caution": "Some of these results are doubtful; see the notes after them.", "structure": {"cell": {"a": 8.276, "c": 44.361}, "sites": [["Ba", "36f", 0.0178, 0.4505, 0.2016], ["In", "12c", 0, 0, 0.1937], ["In", "18e", 0.7858, 0, 0.25], ["N", "6b", 0, 0, 0]], "relaxed_in": "r²SCAN", "starting_structure": "a measured one from the Crystallography Open Database"}, "values": {"resistivity_300K_microohm_cm": null}, "ground_state": {"method": "r²SCAN", "program": "dft", "energy_above_hull_meV_per_atom": 0, "magnetic_order": "ferromagnetic", "kind_of_order_is_decided_in_this_method": false}, "notes_on_the_results": {"notes": ["No value is given. The ground state has moments, which a run in PBEsol didn't keep, and this calculation is of the crystal without them.", "It is a semimetal or a poor metal, with a plasma energy of 1.1 eV in r²SCAN, whose few carriers depend too much on the functional and the mesh. The run's numbers follow all the same. They may be far off.", "The DFT code relaxed the crystal again in r²SCAN, where its volume is 0.2% smaller. Linear response gave its harmonic phonons and their coupling to the electrons, on a mesh that stands for a supercell 17 Å wide. The electrons' smearing of 0.4 eV, with which the phonons were calculated, can hide a weak charge-density wave. For the sums over the Fermi surface, the phonons and their coupling were interpolated onto a much denser mesh.", "By the Boltzmann equation, phonons give a perfect crystal 494 μΩ cm at 300 K, as the inverse of its mean conductivity. It is 733 in the plane of a and b, and 299 along c.", "Carriers, in r²SCAN: a plasma energy of 1.12 eV, 0.73 states per eV per atom at the Fermi level, and a root mean square speed of 0.16 × 10⁶ m/s. The plasma energy is a root mean square over directions. It is 0.912 in the plane of a and b, and 1.45 along c. The density of states is averaged over much less than 0.1 eV, and a mean over that range differs from it.", "Scattering: λ = 0.50, and λ_tr = 0.54 with each collision counted by how much it turns the current. Half of λ_tr comes from phonons under 7.9 meV. The lifetime, by Drude's formula, is 7.87 fs.", "In μΩ cm, the resistivity is 1207 λ_tr over the square of the plasma energy in eV, times 0.99 for how fully 300 K excites the phonons, and times 0.97 for the rest: the current favours the states that scatter least, and the bands change within kT of the Fermi level. With only the temperature and the phonons' excitation changed, as in Ziman's formula, it rises by 0.342% per K at 300 K, and falls to 109 μΩ cm at 77 K, where that formula errs high. Half of the resistivity at 77 K comes from phonons under 7.5 meV.", "The mean free path, weighted by the current, is 1.58 nm. That is so short that a real crystal's resistivity would begin to saturate, below this value. A square wire 8 nm wide along c, the best of three directions at right angles, would have 346 μΩ cm, if its walls scatter every electron diffusely. Wires in other directions may differ: in our two tests on cubic metals, they gave up to 7% more in NiAl, and about twice as much in ReO₃.", "By Drude's formula, the resistivity is scaled from the plasma energy on the Fermi surface's mesh to the converged one. The mean free path isn't scaled, and its change with the mesh isn't given. With an eighth of the points on the mesh for the Fermi surface, the resistivity comes out within 1%, and the wire's differs by 1%. The density of states on the mesh for the Fermi surface is 3% above the converged one, so λ is probably about as much too high. The figure that is given for the states at the Fermi level is the converged one, and not the mesh's. The phonons' own mesh wasn't refined. At q = (0, 0, 1.5) and q = (0.5, 0, 0.5) in the reciprocal axes of the cell that is given, where a distortion would double the primitive cell, the phonons are merely interpolated, so an instability there could be missed.", "The Fermi level lies on a narrow peak, where the density of states is 32% above its mean over about 0.2 eV either way. The smeared phonons don't feel that peak, and scattering would wash it out, so λ may be too high.", "The remaining notes are on the crystal's structure and ground state.", "The magnetic order is undecided, since a rougher run with opposed spins, which are slight within the atomic spheres, ended near or below parallel spins and wasn't followed up. DFT often gives a metal weak moments that the real one lacks, so this one's may not be real."]}, "run_times": {"this_property": ["r²SCAN single point (24 atoms, 16 k-points): 15 s on 4 vCPUs (AMD EPYC).", "r²SCAN relaxation, 2 runs (24 atoms): 17 s (49 k-points, 4 steps) and 19 s (108 k-points, 2 steps) on 16 vCPUs (AMD EPYC).", "r²SCAN DFPT electron–phonon coupling with its ground state, Boltzmann resistivity and Eliashberg equations (24 atoms, 32 k-points, 4-point q-mesh, 864-point fine k- and q-mesh): 84 min on 60 vCPUs (Intel Xeon).", "Together these used 85 vCPU-hours."]}}